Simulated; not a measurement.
{"formula": "MgCdO2", "space_group": "Cm", "property": "orbital make-up of the electronic states", "method": {"name": "r²SCAN, with Löwdin's projections of the states", "program": "our DFT code", "known_error": "In our tests on 61 crystals, our DFT code and VASP agreed within 0.05 eV on a centre and 1 point on a share nine times in ten, but another choice of orbitals often changes a share by 10 to 60% of itself, and typically moves a centre by 0.1 eV, or by 0.3 for an early metal's d and 0.7 for a metal's p."}, "notes": ["Our DFT code projects the states on free atoms' orbitals, made orthogonal by Löwdin's method, and our own script averages over energy, so counts and shares are approximate.", "A shell's centre is the mean energy of the middle 80% of its filled states, over all its element's atoms, and its marks are the means around their 10% and 90% points. Its count includes its share of the bonds, so a formally empty shell has one too.", "What a shell has below the lowest energy that is counted, as in the 2s bands of N, O and F, is left out, so its count can be short.", "In our tests against measurement (in arXiv:1505.05245 and arXiv:2007.11150), r²SCAN put the d states of Zn and Cd 1.6 to 3.2 eV too high.", "Energies are from the valence-band top, and states are counted down to −12 eV, or −17 for Cd 4d. A shell may have gaps between its marks, so its centre is a mean and needn't be a level. Weight in a distant band can pull a mark far out, and the centre too.", "The shares of the highest filled and the lowest empty state are means over any states that are degenerate with them. Those within 0.3 eV can differ, since a flatter band nearby can outweigh that state.", "The remaining notes are on the crystal's structure and ground state.", "The gap of an oxide of Zn, Cd, In or tetravalent Sn in r²SCAN is often half the real one."], "caution": "Some of these results are doubtful; see the notes after them.", "structure": {"cell": {"a": 11.229, "b": 3.363, "c": 5.952, "beta": 99.67}, "sites": [["Mg", "2a", 0, 0, 0], ["Mg", "2a", 0.2581, 0, 0.7583], ["Cd", "2a", 0.5074, 0, 0.5137], ["Cd", "2a", 0.7488, 0, 0.2342], ["O", "2a", 0.0811, 0, 0.7308], ["O", "2a", 0.3088, 0, 0.4593], ["O", "2a", 0.549, 0, 0.1668], ["O", "2a", 0.8222, 0, 0.9148]], "relaxed_in": "r²SCAN", "starting_structure": "a calculated one from the Alexandria database"}, "values": {"filled_shells": {"Cd 4d": {"electrons_per_atom": 9.9, "centre_eV": -6.37, "lower_mark_eV": -6.7, "upper_mark_eV": -4.8}, "O 2p": {"electrons_per_atom": 5.4, "centre_eV": -1.72, "lower_mark_eV": -4.1, "upper_mark_eV": -0.5}}, "shares_within_0.3_eV_of_the_valence_band_top_percent": {"O 2p": 88, "Cd 4d": 10, "the rest": 2}, "shares_within_0.3_eV_of_the_conduction_band_bottom_percent": {"O 2p": 15, "the rest": 85}, "shares_of_the_highest_filled_state_percent": {"O 2p": 89, "Cd 4d": 10, "the rest": 2}, "shares_of_the_lowest_empty_state_percent": {"O 2p": 9, "the rest": 91}}, "ground_state": {"method": "r²SCAN", "program": "our DFT code", "energy_above_hull_meV_per_atom": 121, "magnetic_order": "none"}, "notes_on_the_results": {"notes": ["The rest of the states lies in shells that aren't named, such as most elements' outer s, or in no orbital, as between the atoms. At the conduction-band bottom it is so large that the named shells are a poor description. Most metals' empty p shells aren't projected on, so their neighbours' counts and shares take in part of that weight.", "The remaining notes are on the crystal's structure and ground state.", "Another structure of this formula, one from OQMD in space group R-3m, lies 62 meV per atom below the crystal."]}, "run_times": {"this_property": ["Our DFT code, r²SCAN single point with density of states (8 atoms, 320 k-points, 2,890-point k-mesh for the density of states): 33 s on 16 vCPUs (AMD EPYC)."]}}